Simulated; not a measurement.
{"formula": "LiTl2MoCl6", "space_group": "R-3m", "property": "band gap", "method": {"name": "HSE06, without phonons or spin–orbit coupling", "program": "dft", "known_error": "In our one test on a magnet of a 4d or 5d metal HSE06's gap was about 2 eV wider than the measured one, and in 44 magnetic insulators of 3d metals it missed by 0.7 eV on average."}, "notes": ["Whether the gap is direct is judged in the zone of the magnetic cell, which is twice as large as the crystal's primitive cell and folds its bands.", "Spin–orbit coupling, which is left out, may narrow this gap.", "In our tests on 202 insulators with thallium, it took 0.15 eV off the gap in the median, and up to 1.0.", "Excitations within a partly filled d shell can absorb light far below this gap.", "An atomic sphere holds only a third to three quarters of a 4d or 5d ion's spin.", "The remaining notes are on the crystal's structure and ground state.", "r²SCAN+U+rVV10 can choose the wrong magnetic order, or give one to a crystal that really has none."], "caution": "The crystal's structure or ground state is in some doubt; see the notes after the results.", "structure": {"cell": {"a": 6.956, "c": 35.1}, "sites": [["Li", "6c", 0, 0, 0.0862], ["Tl", "6c", 0, 0, 0.2055], ["Tl", "6c", 0, 0, 0.3726], ["Mo", "3a", 0, 0, 0], ["Mo", "3b", 0, 0, 0.5], ["Cl", "18h", 0.165, 0.835, 0.9587], ["Cl", "18h", 0.1656, 0.8344, 0.5404]], "relaxed_in": "r²SCAN+U+rVV10 (U = 2.7 eV on Mo)", "starting_structure": "a calculated one from the Alexandria database"}, "values": {"band_gap_eV": 3.4, "gap_type": "indirect", "least_direct_gap_eV": 3.48, "band_gap_with_spin_orbit_eV": null, "sizes_of_the_largest_moments_within_atomic_spheres_μB": {"Mo": 2.07}}, "ground_state": {"method": "r²SCAN+U+rVV10", "program": "dft", "energy_above_hull_meV_per_atom": 0, "band_gap_eV": 3.53, "band_gap_with_spin_orbit_eV": 3.35, "magnetic_order": "antiferromagnetic"}, "notes_on_the_results": {"notes": ["HSE06 with spin–orbit coupling isn't set up here for magnets. The change that the coupling makes in r²SCAN+U+rVV10 would leave a gap of 3.23 eV, but what it does to this partly filled shell there needn't hold in HSE06.", "The remaining notes are on the crystal's structure and ground state.", "The ground state's band edges weren't searched for again with spin–orbit coupling, so its gap with that may be too wide.", "The gap in r²SCAN+U+rVV10 may be too narrow, but a U on Mo or W can also open a gap in a crystal that is really a metal."]}, "run_times": {"this_property": ["HSE06 single point with band energies (40 atoms, 9 k-points, bands at 7 k-points, spin-polarised): 1.7 min on 32 vCPUs (Intel Xeon).", "PBEsol+U single point (40 atoms, 4 k-points, spin-polarised): 23 s on 4 vCPUs (Intel Xeon).", "HSE06 single point (40 atoms, 9 k-points, spin-polarised): 31 s on 32 vCPUs (Intel Xeon).", "Together these used 74 vCPU-minutes."]}}